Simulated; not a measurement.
{"formula": "AgMnO4", "space_group": "P2_1/c", "property": "point defect", "of": {"defect": "Mn vacancy"}, "method": {"name": "HSE06 supercell at one k-point, with the atoms held where r²SCAN left them after a search in PBEsol, and corrected for its size", "program": "VASP 6.6.1, with our DFT code for the band gap and the permittivities, and pydefect 0.10.1 for the correction", "known_error": "This sort of defect wasn't checked systematically, but donors' levels deeper than 0.1 eV were 0.3 eV from measured ones on average, and anion vacancies' 0.5 eV."}, "notes": ["Charges from +1 to −7 were calculated, in a supercell of 96 atoms whose images lie 11.1 Å apart. There, at one mean-value k-point, away from Γ, VASP relaxed 55 defect structures with PBEsol, and then, with r²SCAN, the best at each charge that the defect held. A relaxation stops, often at its first step in the second functional, once it is predicted to gain under 4 meV more in the first or 8 meV in the second, and that gain is counted. One that runs out of steps may have up to 50 meV left. The size correction (after Kumagai and Oba) uses a static permittivity of 9.5 to 12.7 by axis.", "The remaining notes are on the crystal's structure and ground state.", "r²SCAN puts Cu's and Ag's filled d levels too high, so such a compound's gap is typically 0.8 to 1.5 eV too narrow, and can close."], "caution": "Some of these results are doubtful; see the notes after them.", "values": {"stable_charges": null, "transition_levels": null}, "structure": {"cell": {"a": 5.568, "b": 8.269, "c": 8.687, "beta": 126.11}, "sites": [["Ag", "4e", 0.0986, 0.0395, 0.343], ["Mn", "4e", 0.3915, 0.6884, 0.6532], ["O", "4e", 0.1973, 0.646, 0.0892], ["O", "4e", 0.23, 0.5612, 0.4826], ["O", "4e", 0.2818, 0.2264, 0.788], ["O", "4e", 0.4212, 0.6152, 0.8369]], "relaxed_in": "r²SCAN", "starting_structure": "a measured one from the Crystallography Open Database"}, "ground_state": {"method": "r²SCAN", "program": "our DFT code", "energy_above_hull_meV_per_atom": 75, "magnetic_order": "none"}, "notes_on_the_results": {"notes": ["VASP then ran HSE06 on two of the defect's structures and on the perfect cell, with the atoms held. Those are the states that were stable in r²SCAN or might become so, and the hybrid hasn't tested any other charge. The valence-band top is the perfect cell's highest level, moved by r²SCAN's step from its k-point to the true top, and the gap of 1.4 eV is HSE06's by our DFT code.", "Its levels in HSE06 aren't settled, since not every run finished soundly.", "Counting from the valence-band top, the study from r²SCAN's energies, in the same gap, has (+1/0) at 0.58 eV.", "These further numbers aren't settled. HSE06 has only a state at a charge of +1, and so no level.", "Another form of this crystal is 5 meV per atom lower, so this one may be unstable to a distortion that this supercell can't hold."]}, "run_times": {"this_property": ["Our DFT code, r²SCAN single point (24 atoms, 36 k-points): 14 s on 4 vCPUs (Intel Xeon 6975P-C).", "Our DFT code, HSE06 single point with band energies (24 atoms, 54 k-points, bands at 2 k-points): 3.3 min on 16 vCPUs (AMD EPYC).", "Our DFT code, r²SCAN single point with band energies (24 atoms, 60 k-points, bands at 4 k-points): 20 s on 16 vCPUs (Intel Xeon).", "Our DFT code, r²SCAN DFPT Γ-point phonons, permittivity and Born charges with their ground state (24 atoms, 120 k-points, further k-points of its own for the field's response): 10 min on 16 vCPUs (Intel Xeon).", "pydefect, finite-size charge corrections, 55 runs: 2 to 4 s each on 4 vCPUs, summing to 2.4 min.", "Its runs, timed or not, include those on the perfect crystal, and the semilocal search for the defect's structures."]}}